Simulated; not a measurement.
{"series": "Exchange of Cl in MCl3 with H2S, in the gas", "what_changes": "the central atom, M", "about": "These values are gathered from the members' own records, and the series may have further members that aren't given here. A pair of members is compared in the methods that have both. The methods disagree on it if two put it in opposite orders, each by more than any stated margin, and it's otherwise too close to tell if one is within that margin. Signs are counted likewise. A percentage is null where the mean size is within the margin. Agreement between methods doesn't show that they're right.", "quantities": [{"quantity": "the reaction's enthalpy at 298 K, in kJ/mol", "methods_and_checks": ["Single points, in Gaussian bases, on PBE0-D3(BJ) structures, with shared vibrational and spin–orbit terms. CCSD(T) is in a triple-zeta basis, with MP2's correction to quadruple zeta. A member may never have been made. The check that follows covers only the members that are marked as within it. On 30 measured exchange enthalpies (nearly all the mean, per ligand, of replacing all of a centre's halides, methyls or hydrides with HF or water), ωB97M-V is off by a mean of 5 kJ/mol (11%), and passes the marks that were set beforehand."], "members": [{"member": "BCl3", "ωB97M-V": 8.3, "PBE0-D3(BJ)": 4.0, "r²SCAN-D4": 5.9, "ωB97M(2)": 6.6, "CCSD(T)": 6.1}, {"member": "AlCl3", "ωB97M-V": 41.6, "PBE0-D3(BJ)": 36.7, "r²SCAN-D4": 40.4, "ωB97M(2)": 40.4, "CCSD(T)": 41.3}, {"member": "InCl3", "ωB97M-V": 16.6, "PBE0-D3(BJ)": 12.9, "r²SCAN-D4": 15.5, "ωB97M(2)": 15.2, "CCSD(T)": 13.8}], "agreement": {"margin": 4.0, "all methods": {"on_each_member's_sign": {"agree": 2, "disagree": 0, "too_close_to_tell": 1}, "on_each_pair's_order": {"agree": 3, "disagree": 0}}, "PBE0-D3(BJ) against ωB97M-V": {"on_each_member's_sign": {"agree": 2, "disagree": 0, "too_close_to_tell": 1}, "on_each_pair's_order": {"agree": 3, "disagree": 0}, "mean_difference": -4.3, "mean_absolute_difference_as_percent_of_the_mean_size": 19.4, "mean_absolute_difference_in_changes_between_members_as_percent_of_their_mean_size": 3.6}, "r²SCAN-D4 against ωB97M-V": {"on_each_member's_sign": {"agree": 3, "disagree": 0}, "on_each_pair's_order": {"agree": 3, "disagree": 0}, "mean_difference": -1.57, "mean_absolute_difference_as_percent_of_the_mean_size": 7.1, "mean_absolute_difference_in_changes_between_members_as_percent_of_their_mean_size": 3.9}, "ωB97M(2) against ωB97M-V": {"on_each_member's_sign": {"agree": 3, "disagree": 0}, "on_each_pair's_order": {"agree": 3, "disagree": 0}, "mean_difference": -1.43, "mean_absolute_difference_as_percent_of_the_mean_size": 6.5, "mean_absolute_difference_in_changes_between_members_as_percent_of_their_mean_size": 1.5}, "CCSD(T) against ωB97M-V": {"on_each_member's_sign": {"agree": 3, "disagree": 0}, "on_each_pair's_order": {"agree": 3, "disagree": 0}, "mean_difference": -1.77, "mean_absolute_difference_as_percent_of_the_mean_size": 8.0, "mean_absolute_difference_in_changes_between_members_as_percent_of_their_mean_size": 7.5}}}, {"quantity": "the saddle point's enthalpy over the separate reactants at 298 K, in kJ/mol", "methods_and_checks": ["Single points, in Gaussian bases, on PBE0-D3(BJ) structures, with shared vibrational and spin–orbit terms. CCSD(T) is in a triple-zeta basis, with MP2's correction to quadruple zeta. A member may never have been made. The check that follows covers only the members that are marked as within it. A check on 9 measured activation energies (of β-hydride elimination from alkyls of B, Al and Ga, and of the decay of SiH4, Si2H6 and GeH4) missed its marks, as only 5 gave a saddle in PBE0. With ωB97M-V added for such saddles, 9 of the same cases give one, and ωB97M-V is off by a mean of 10 kJ/mol (6.3%), and most on Si2H6, whose saddle lies under its products. Its changes between like molecules are 83% off, and too few are clear for a verdict. Any complex of the two reactants isn't calculated here. Where a Lewis acid meets a base such as NH3 or H2O, the barrier from their complex can be higher by 100 kJ/mol or more."], "members": [{"member": "BCl3", "ωB97M-V": 88.9, "PBE0-D3(BJ)": 66.1, "r²SCAN-D4": 66.9, "ωB97M(2)": 93.4, "CCSD(T)": 92.2}, {"member": "AlCl3", "note": "PBE0-D3(BJ) gave no saddle here that could be followed down to both sides, so for this barrier the structures and vibrations of the saddle and the reactants are ωB97M-V's. In enthalpy the saddle lies below the separate products, so parting those takes more than this barrier.", "ωB97M-V": 14.4, "PBE0-D3(BJ)": -6.3, "r²SCAN-D4": -5.5, "ωB97M(2)": 17.6, "CCSD(T)": 18.9}, {"member": "InCl3", "note": "In enthalpy the saddle lies below the separate products, so parting those takes more than this barrier.", "ωB97M-V": 2.3, "PBE0-D3(BJ)": -15.3, "r²SCAN-D4": -19.8, "ωB97M(2)": 2.7, "CCSD(T)": 3.0}], "agreement": {"margin": 4.0, "all methods": {"on_each_member's_sign": {"agree": 1, "disagree": 1, "too_close_to_tell": 1}, "on_each_pair's_order": {"agree": 3, "disagree": 0}}, "PBE0-D3(BJ) against ωB97M-V": {"on_each_member's_sign": {"agree": 1, "disagree": 1, "too_close_to_tell": 1}, "on_each_pair's_order": {"agree": 3, "disagree": 0}, "mean_difference": -20.4, "mean_absolute_difference_as_percent_of_the_mean_size": 57.9, "mean_absolute_difference_in_changes_between_members_as_percent_of_their_mean_size": 6.0}, "r²SCAN-D4 against ωB97M-V": {"on_each_member's_sign": {"agree": 1, "disagree": 1, "too_close_to_tell": 1}, "on_each_pair's_order": {"agree": 3, "disagree": 0}, "mean_difference": -21.3, "mean_absolute_difference_as_percent_of_the_mean_size": 60.6, "mean_absolute_difference_in_changes_between_members_as_percent_of_their_mean_size": 2.5}, "ωB97M(2) against ωB97M-V": {"on_each_member's_sign": {"agree": 2, "disagree": 0, "too_close_to_tell": 1}, "on_each_pair's_order": {"agree": 3, "disagree": 0}, "mean_difference": 2.7, "mean_absolute_difference_as_percent_of_the_mean_size": 7.7, "mean_absolute_difference_in_changes_between_members_as_percent_of_their_mean_size": 4.7}, "CCSD(T) against ωB97M-V": {"on_each_member's_sign": {"agree": 2, "disagree": 0, "too_close_to_tell": 1}, "on_each_pair's_order": {"agree": 3, "disagree": 0}, "mean_difference": 2.83, "mean_absolute_difference_as_percent_of_the_mean_size": 8.0, "mean_absolute_difference_in_changes_between_members_as_percent_of_their_mean_size": 4.4}}}]}